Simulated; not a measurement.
{"material": "amorphous Al₀.₅Sm₀.₅O₁.₀₉N₀.₂₇ on Si", "family": "amorphous insulators on silicon, germanium and other cubic channels", "design": {"channel": "Si", "host": "Sm", "guest": "Al", "share": 0.5, "nitrogen": 0.2}, "what": "one cell of amorphous Al₀.₅Sm₀.₅O₁.₀₉N₀.₂₇", "formula": "Al23Sm23N12O51", "method": "Quenched from the melt with the learned potential PET-MAD, which also gave the vibrations, and relaxed with its cell in r²SCAN (our DFT code). The gap with vibrations is from one snapshot, so its difference from the gap at rest is noisy. A gap is at Γ. It passes over one filled level for every 20 anions, and up to as many empty ones that are spread over fewer than ten atoms. The optical permittivity is from r²SCAN in VASP.", "check_against_measurements": {"summary": "This method failed its check, against internal photoemission from one group on 12 channels and photoemission from seven groups on silicon. Between channels, a change in the insulator's conduction edge over the channel's valence edge was 0.68 eV off (root mean square), where 0.5 was allowed and predicting no change gives 0.70. A change of insulator was 0.69 eV off for electrons, against 0.64, and 0.87 for holes, against 0.92. Without silica, both were about twice as far off as predicting no change. Against internal photoemission, the conduction edges of insulators other than silica lay 0.5 eV too low on silicon, on average, and 0.5 eV too high on germanium. Barriers for holes were 0.7 eV too high on average, and Al₂O₃'s and HfO₂'s on silicon 0.9 to 2.3 eV too high. Nine of the alloy channels weren't compared, SiGe among them. The channel's gap, which the barrier for electrons subtracts, is unchecked, as are the density, the permittivity and the bonds.", "properties": {}}, "known_limit": "Where our DFT code holds a lanthanide's 4f shell in the core, it uses pslibrary's PAW files with an added f projector. That projector was set by agreement with VASP, so a repeat in VASP isn't wholly independent.", "caveats": ["The learned potential treated Sm as Y. DFT has Sm with its 4f shell in the core, so the edges leave out any 4f levels.", "By our own rule, a cell is partly crystallised if its cations' strongest Bragg peak is over half a perfect crystal's. Glassy ones have 0.15 to 0.4 of it, and some lie between.", "The hybrid's gaps of these glasses can miss those of real films by about 2 eV either way. Silica's is 9.9 eV against a measured 8.9 (Afanas'ev and Stesmans, 2000)."], "quench_ps": 14.1, "partly_crystallised": false, "density_g_cm3": 5.581, "optical_permittivity_zz": 3.854, "gap_ev": {"r2scan": 3.007, "hse06": 3.808, "dielectric_dependent_pbe0": 4.607, "dielectric_dependent_pbe0_with_vibrations": 4.439}, "cations": {"Al": {"anions_around": 4.261, "median_bond_angstrom": 1.813}, "Sm": {"anions_around": 6.522, "median_bond_angstrom": 2.397}}, "largest_force_left_ev_angstrom": 0.042, "structure_from_learned_potential": {"lattice_angstrom": [[11.309, 0.0, 0.0], [0.0, 11.309, 0.0], [0.0, 0.0, 11.309]], "sites_fractional": [["O", 0.722, 0.4877, 0.7207], ["O", 0.5039, 0.3172, 0.2683], ["O", 0.4943, 0.3958, 0.5035], ["Sm", 0.8866, 0.8086, 0.52], ["N", 0.291, 0.9868, 0.0027], ["O", 0.3435, 0.1916, 0.4233], ["Sm", 0.8386, 0.7185, 0.892], ["Sm", 0.1842, 0.3154, 0.325], ["Al", 0.2616, 0.424, 0.0407], ["O", 0.8584, 0.0225, 0.2722], ["Al", 0.685, 0.4456, 0.8715], ["O", 0.789, 0.9003, 0.9282], ["N", 0.7471, 0.3037, 0.9171], ["Sm", 0.1757, 0.1571, 0.0221], ["Sm", 0.5721, 0.2337, 0.102], ["O", 0.638, 0.0616, 0.0146], ["Al", 0.5151, 0.8029, 0.7745], ["Sm", 0.6831, 0.3427, 0.5536], ["N", 0.8862, 0.6908, 0.0833], ["O", 0.2376, 0.18, 0.198], ["Al", 0.7699, 0.5601, 0.4088], ["Al", 0.1211, 0.8408, 0.3422], ["Al", 0.484, 0.2594, 0.4117], ["Sm", 0.3145, 0.0415, 0.2985], ["O", 0.1121, 0.7229, 0.4699], ["N", 0.5174, 0.948, 0.8415], ["Al", 0.5941, 0.7489, 0.2406], ["O", 0.5296, 0.4527, 0.8777], ["O", 0.8537, 0.6705, 0.664], ["N", 0.8826, 0.6757, 0.3678], ["Al", 0.0419, 0.4285, 0.834], ["O", 0.4754, 0.7549, 0.1363], ["O", 0.3968, 0.1289, 0.729], ["O", 0.7075, 0.8926, 0.5045], ["Sm", 0.6653, 0.0269, 0.3328], ["O", 0.3019, 0.461, 0.7308], ["Al", 0.696, 0.6324, 0.6633], ["N", 0.1238, 0.7051, 0.23], ["O", 0.4759, 0.5493, 0.3069], ["Al", 0.9991, 0.0532, 0.3261], ["N", 0.6332, 0.6245, 0.5129], ["O", 0.1128, 0.9713, 0.2364], ["O", 0.7105, 0.8535, 0.2136], ["Sm", 0.1953, 0.5231, 0.5705], ["Al", 0.818, 0.7312, 0.223], ["Al", 0.5925, 0.4547, 0.2564], ["Al", 0.3226, 0.0152, 0.8332], ["O", 0.7089, 0.1784, 0.2102], ["O", 0.1491, 0.4801, 0.9344], ["O", 0.0077, 0.2854, 0.8865], ["Sm", 0.4196, 0.327, 0.7974], ["N", 0.6013, 0.1631, 0.4751], ["Al", 0.67, 0.9869, 0.8805], ["Sm", 0.1275, 0.8726, 0.0599], ["O", 0.029, 0.9038, 0.6939], ["O", 0.192, 0.6894, 0.6877], ["Sm", 0.9978, 0.0938, 0.8028], ["Sm", 0.2745, 0.6135, 0.8493], ["O", 0.0526, 0.1325, 0.6174], ["O", 0.9253, 0.1931, 0.0878], ["O", 0.2742, 0.8893, 0.7518], ["O", 0.8483, 0.4696, 0.5284], ["Sm", 0.5209, 0.5957, 0.0138], ["Al", 0.7391, 0.2281, 0.7782], ["O", 0.9227, 0.5286, 0.8458], ["O", 0.232, 0.9935, 0.5336], ["O", 0.7158, 0.4169, 0.3552], ["O", 0.8375, 0.2652, 0.6627], ["O", 0.6206, 0.4311, 0.1052], ["Sm", 0.8606, 0.2884, 0.2487], ["O", 0.6569, 0.737, 0.7665], ["Al", 0.5915, 0.7884, 0.5012], ["Sm", 0.2515, 0.1696, 0.6052], ["O", 0.1711, 0.4213, 0.163], ["O", 0.4905, 0.0409, 0.2166], ["Sm", 0.2997, 0.8067, 0.5546], ["O", 0.7365, 0.072, 0.7673], ["O", 0.4887, 0.8285, 0.6158], ["O", 0.0211, 0.0078, 0.979], ["Sm", 0.9893, 0.3058, 0.5383], ["Sm", 0.3308, 0.6779, 0.268], ["O", 0.5208, 0.8013, 0.3661], ["N", 0.6894, 0.6161, 0.2272], ["Al", 0.7738, 0.5439, 0.0987], ["N", 0.8914, 0.4324, 0.1094], ["Sm", 0.8285, 0.026, 0.086], ["O", 0.5974, 0.2587, 0.7158], ["O", 0.0355, 0.4498, 0.6775], ["O", 0.1134, 0.7491, 0.9059], ["O", 0.3364, 0.5593, 0.0484], ["O", 0.0841, 0.486, 0.3992], ["Al", 0.8869, 0.5149, 0.6832], ["Al", 0.1377, 0.815, 0.7664], ["Sm", 0.5674, 0.0682, 0.6482], ["Al", 0.8882, 0.3134, 0.9952], ["O", 0.186, 0.3307, 0.532], ["Al", 0.0795, 0.9879, 0.5658], ["O", 0.1895, 0.1164, 0.8163], ["Sm", 0.4748, 0.9363, 0.0491], ["O", 0.4405, 0.7023, 0.8661], ["O", 0.2823, 0.8476, 0.3534], ["O", 0.3273, 0.2992, 0.9755], ["Sm", 0.042, 0.5649, 0.0913], ["Al", 0.0428, 0.6302, 0.3614], ["O", 0.7126, 0.5789, 0.9543], ["N", 0.0105, 0.2148, 0.3598], ["Al", 0.4868, 0.5478, 0.4643], ["N", 0.0109, 0.9338, 0.4369], ["O", 0.3505, 0.6223, 0.4847]]}, "structure_after_r2scan": {"lattice_angstrom": [[11.547, -0.095, 0.272], [-0.095, 11.327, 0.165], [0.272, 0.165, 11.527]], "sites_fractional": [["O", 0.7055, 0.4831, 0.726], ["O", 0.5113, 0.314, 0.2729], ["O", 0.4859, 0.3928, 0.5071], ["Sm", 0.8857, 0.7984, 0.5161], ["N", 0.2977, 0.9853, 0.0001], ["O", 0.3438, 0.1898, 0.4219], ["Sm", 0.8498, 0.7162, 0.879], ["Sm", 0.1924, 0.3179, 0.3153], ["Al", 0.2406, 0.4259, 0.019], ["O", 0.8625, 0.0296, 0.2881], ["Al", 0.6816, 0.4501, 0.8815], ["O", 0.8277, 0.9155, 0.9045], ["N", 0.7406, 0.3065, 0.9271], ["Sm", 0.1459, 0.1749, 0.0283], ["Sm", 0.5854, 0.2311, 0.0973], ["O", 0.6608, 0.0546, 0.0098], ["Al", 0.5384, 0.7997, 0.7763], ["Sm", 0.6752, 0.3459, 0.554], ["N", 0.8781, 0.6911, 0.0776], ["O", 0.2483, 0.1843, 0.1866], ["Al", 0.7677, 0.5586, 0.4032], ["Al", 0.1237, 0.8423, 0.3458], ["Al", 0.4828, 0.2581, 0.4151], ["Sm", 0.3229, 0.047, 0.2874], ["O", 0.1091, 0.7134, 0.4619], ["N", 0.5594, 0.941, 0.8371], ["Al", 0.5969, 0.751, 0.2461], ["O", 0.5276, 0.4406, 0.8971], ["O", 0.8568, 0.6473, 0.6558], ["N", 0.8844, 0.6718, 0.3577], ["Al", 0.0341, 0.4307, 0.8284], ["O", 0.4794, 0.7551, 0.1488], ["O", 0.3897, 0.12, 0.7419], ["O", 0.7098, 0.8866, 0.5046], ["Sm", 0.6613, 0.0242, 0.3389], ["O", 0.3146, 0.4824, 0.7211], ["Al", 0.7016, 0.6236, 0.6585], ["N", 0.1245, 0.712, 0.2275], ["O", 0.4769, 0.5444, 0.3114], ["Al", 0.004, 0.0506, 0.3313], ["N", 0.6328, 0.6189, 0.5138], ["O", 0.1143, 0.9725, 0.2392], ["O", 0.7177, 0.8524, 0.2125], ["Sm", 0.1883, 0.5321, 0.5656], ["Al", 0.8168, 0.7258, 0.2199], ["Al", 0.5951, 0.4534, 0.262], ["Al", 0.2945, 0.0204, 0.8404], ["O", 0.7162, 0.1734, 0.2075], ["O", 0.1405, 0.4911, 0.916], ["O", 0.0022, 0.2882, 0.8877], ["Sm", 0.4184, 0.3343, 0.7921], ["N", 0.596, 0.1633, 0.4791], ["Al", 0.7005, 0.9902, 0.8762], ["Sm", 0.135, 0.8705, 0.0628], ["O", 0.0237, 0.8991, 0.6988], ["O", 0.186, 0.6991, 0.6825], ["Sm", 0.9753, 0.073, 0.8137], ["Sm", 0.2815, 0.6295, 0.8412], ["O", 0.0417, 0.1291, 0.6218], ["O", 0.9274, 0.1977, 0.0845], ["O", 0.2676, 0.8851, 0.7678], ["O", 0.8425, 0.4668, 0.5191], ["Sm", 0.5109, 0.5893, 0.0275], ["Al", 0.7409, 0.2418, 0.786], ["O", 0.9053, 0.511, 0.842], ["O", 0.225, 0.9934, 0.5477], ["O", 0.7123, 0.4164, 0.3556], ["O", 0.8391, 0.3077, 0.6794], ["O", 0.6274, 0.4379, 0.1129], ["Sm", 0.8663, 0.2869, 0.2507], ["O", 0.6721, 0.7335, 0.7541], ["Al", 0.5945, 0.7839, 0.5061], ["Sm", 0.2463, 0.1716, 0.6141], ["O", 0.1442, 0.3938, 0.1347], ["O", 0.5005, 0.0434, 0.2033], ["Sm", 0.3085, 0.8157, 0.5592], ["O", 0.7617, 0.0901, 0.7673], ["O", 0.4949, 0.8231, 0.6244], ["O", 0.022, 0.0073, 0.9971], ["Sm", 0.9916, 0.3056, 0.5329], ["Sm", 0.3281, 0.68, 0.2796], ["O", 0.5295, 0.8075, 0.3735], ["N", 0.6888, 0.617, 0.2352], ["Al", 0.7663, 0.5455, 0.0979], ["N", 0.8831, 0.4362, 0.105], ["Sm", 0.8349, 0.0166, 0.097], ["O", 0.6007, 0.2524, 0.7259], ["O", 0.032, 0.451, 0.6748], ["O", 0.0938, 0.7467, 0.9039], ["O", 0.3179, 0.5572, 0.0417], ["O", 0.0887, 0.4865, 0.3857], ["Al", 0.8733, 0.4848, 0.6828], ["Al", 0.1295, 0.8148, 0.7675], ["Sm", 0.5678, 0.0651, 0.6636], ["Al", 0.8829, 0.3195, 0.9939], ["O", 0.1855, 0.3342, 0.5291], ["Al", 0.0736, 0.9873, 0.571], ["O", 0.1715, 0.1106, 0.8188], ["Sm", 0.4839, 0.933, 0.0344], ["O", 0.4555, 0.7088, 0.8756], ["O", 0.2805, 0.8522, 0.358], ["O", 0.3008, 0.3055, 0.9516], ["Sm", 0.0378, 0.5725, 0.0836], ["Al", 0.0421, 0.6296, 0.3532], ["O", 0.7068, 0.5846, 0.9562], ["N", 0.0229, 0.2112, 0.3562], ["Al", 0.4859, 0.5461, 0.4661], ["N", 0.0191, 0.9319, 0.4422], ["O", 0.3567, 0.6282, 0.4839]]}, "run_times": ["r²SCAN and HSE06 on the channel's crystal in our DFT code (8 atoms): 26 s on 16 vCPUs (Intel Xeon).", "melt, quench and vibrations of the glass with PET-MAD, 6 runs (109 atoms): 2,143 to 3,160 s each on 4 vCPUs (AMD EPYC).", "r²SCAN relaxation of the glass in our DFT code, 6 runs (109 atoms): 194 to 460 s each on 16 vCPUs (AMD EPYC, Intel Xeon).", "levels of the glass in our DFT code, once with HSE06 and twice with dielectric-dependent PBE0, 6 runs (109 atoms): 229 to 489 s each on 16 vCPUs (AMD EPYC, Intel Xeon).", "melt and quench of the insulator on the channel with PET-MAD, 10 runs (225 atoms): 534 to 1,779 s each on 16 vCPUs (AMD EPYC, Intel Xeon).", "r²SCAN relaxation of the stack in our DFT code, 10 runs (225 atoms): 132 to 338 s each on 16 vCPUs (AMD EPYC, Intel Xeon)."]}